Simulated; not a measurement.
{"formula": "Sr2AlTaO6", "space_group": "P4/mmm", "property": "elastic stiffness", "method": {"name": "r²SCAN, from the stresses under strains of about 1% with the atoms relaxed, at 0 K", "program": "dft", "known_error": "In our tests of r²SCAN on semiconductors and insulators without moments, the bulk modulus was typically 6% from the measured one (167 crystals), and the shear modulus 4%, mostly too high (57)."}, "notes": ["The constants are the independent ones, in Voigt's notation, with x along a and y in the plane of a and b.", "The first three moduli are a polycrystal's, as Hill's means of Reuss's and Voigt's bounds, and they give the sound speeds and the Debye temperature. The hydrostatic bulk modulus is a single crystal's, in the limit of zero pressure. The minimum conductivity is Cahill's estimate of what vibrations alone would carry in the same solid fully disordered, at high temperature, and isn't the crystal's.", "An elastically stable crystal can still have unstable vibrations.", "The values leave out spin–orbit coupling.", "The remaining notes are on the crystal's structure and ground state.", "The gap in r²SCAN is typically 20 to 30% too narrow, by our tests."], "values": {"bulk_modulus_GPa": 186, "shear_modulus_GPa": 124, "young_modulus_GPa": 304, "poisson_ratio": 0.23, "elastically_stable": true, "elastic_constants_GPa": {"C11": 384, "C12": 101, "C13": 105, "C33": 296, "C44": 123, "C66": 127}, "density_g_per_cm3": 6.61, "hydrostatic_bulk_modulus_GPa": 185, "bulk_modulus_bounds_GPa": [185, 187], "shear_modulus_bounds_GPa": [123, 124], "universal_anisotropy_index": 0.06, "bulk_over_shear_modulus": 1.5, "young_moduli_along_x_y_z_GPa": [335, 335, 250], "linear_compressibilities_along_x_y_z_per_TPa": [1.57, 1.57, 2.27], "longitudinal_sound_speed_km_per_s": 7.29, "transverse_sound_speed_km_per_s": 4.33, "mean_sound_speed_km_per_s": 4.79, "debye_temperature_K": 623, "minimum_lattice_thermal_conductivity_W_per_m_K": 1.7}, "structure": {"cell": {"a": 3.927, "c": 7.808}, "sites": [["Sr", "2g", 0, 0, 0.2163], ["Al", "1c", 0.5, 0.5, 0], ["Ta", "1d", 0.5, 0.5, 0.5], ["O", "2e", 0, 0.5, 0.5], ["O", "2f", 0, 0.5, 0], ["O", "2h", 0.5, 0.5, 0.2493]], "relaxed_in": "r²SCAN", "starting_structure": "a calculated one from the Alexandria database"}, "ground_state": {"method": "r²SCAN", "program": "dft", "energy_above_hull_meV_per_atom": 59, "magnetic_order": "none"}, "notes_on_the_results": {"notes": ["The remaining notes are on the crystal's structure and ground state.", "The crystal lies 59 meV per atom above another structure of this formula, one from the Materials Project in space group Fm-3m."]}, "run_times": {"this_property": ["r²SCAN relaxation in a fixed cell for the elastic constants, 2 runs (10 atoms, 144 k-points, 4 steps): 13 to 14 s each on 16 vCPUs (Intel Xeon).", "r²SCAN relaxation in a fixed cell for the elastic constants, 2 runs (10 atoms, 144 k-points, 4 steps): 29 to 30 s each on 4 vCPUs (Intel Xeon).", "Together these used 11 vCPU-minutes."]}}